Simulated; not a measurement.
{"formula": "Ca2Rh4ZnGa3", "space_group": "P-4m2", "property": "surface energy and work function", "of": {"face": "(1 0 1)", "terminations": ["half a plane of Ca, with RhGa at 0.94 Å beneath it as cut", "half a plane of Ca, with RhZn at 0.94 Å beneath it as cut"]}, "method": {"name": "r²SCAN on a slab", "program": "dft", "known_error": "In our r²SCAN tests, work functions were 0.2 eV too low on average and up to 0.7 (37 faces of 16 crystals), and five elements' mean surface energies within 21% of measurement; compounds' are untested."}, "notes": ["The surface stress is rough: in our test on one face of a metal, it went from 0.8 to 1.9 N/m with the mesh and the thickness.", "The cut leaves half of one plane on each side, and a face that ends in a whole plane can have very different values.", "The slab's two sides differ, so its energy and stress are their means, and any pair of numbers is in the order of the terminations.", "The slab is bare and stoichiometric. A learned potential (PET-OMat) chose its cut and starting positions, from which r²SCAN relaxed it, with its middle held. A reconstruction may have been missed, and no other thickness was tried."], "values": {"mean_surface_energy_J_per_m2": 1.38, "work_function_eV": [3.43, 3.4], "mean_tensile_surface_stress_averaged_over_directions_N_per_m": 1.0, "outer_atoms_move_out_from_slab_middle_A": [{"Ca": -0.27}, {"Ca": -0.3}]}, "structure": {"cell": {"a": 4.272, "c": 9.841}, "sites": [["Ca", "2g", 0, 0.5, 0.2407], ["Rh", "1a", 0, 0, 0], ["Rh", "1b", 0.5, 0.5, 0], ["Rh", "2g", 0, 0.5, 0.6265], ["Zn", "1c", 0.5, 0.5, 0.5], ["Ga", "1d", 0, 0, 0.5], ["Ga", "2g", 0, 0.5, 0.8755]], "relaxed_in": "r²SCAN", "starting_structure": "a calculated one from the Alexandria database", "slab": {"atoms": 30, "thickness_A": 11.8, "surface_cell": {"a": 4.27, "b": 10.73, "gamma": 90.0}}}, "ground_state": {"method": "r²SCAN", "program": "dft", "energy_above_hull_meV_per_atom": 28, "magnetic_order": "none"}, "notes_on_the_results": {"notes": ["The cut breaks 15.3 Ca–Ga (3.23 to 3.33 Å), 13.1 Ca–Rh (3.19 to 3.29 Å), 6.5 Ca–Zn (3.33 Å), 6.5 Rh–Ga (2.46 to 2.47 Å), 4.4 Rh–Rh (3.02 Å), 4.4 Zn–Ga (3.02 Å) and 2.2 Rh–Zn (2.47 Å) bonds per nm², for the two new faces together.", "Another cut of this face gives 1.41 J/m², as the mean of its two sides."]}, "run_times": {"this_property": ["The learned potential PET-OMat, first guess at the structure, which DFT may not use (10 atoms): 9 s on 4 vCPUs (AMD EPYC).", "The learned potential PET-OMat, screening and relaxations of candidate slabs, 3 runs (at most 112 atoms): from 39 s (1 face) to 7.3 min (13 faces) on 16 vCPUs (AMD EPYC), summing to 9.1 min.", "r²SCAN relaxation in a fixed cell, 5 runs (cell with vacuum): from 54 s (30 atoms, 36 k-points, 4 steps) to 2.6 min (60 atoms, 20 k-points, 5 steps) on 16 vCPUs, summing to 7.6 min.", "r²SCAN single point, 10 runs: from 19 s (10 atoms, 1,183 k-points) to 2.1 min (60 atoms, 42 k-points, cell with vacuum) on 16 vCPUs, summing to 9.1 min.", "Together these used 6.9 vCPU-hours.", "These runs were for 5 cuts of its faces together."]}}